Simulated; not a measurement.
{"formula": "AsPO4", "space_group": "Pnma", "property": "surface energy and band edges", "of": {"face": "(0 1 1)", "termination": "As, with O at 0.58 Å beneath it as cut"}, "method": {"name": "r²SCAN+rVV10 on a slab, with HSE06 for the band edges that are marked so", "program": "our DFT code", "known_error": "In our tests on ten faces, ionisation energies were on average 0.4 eV off in HSE06 and 0.8 in r²SCAN, and up to 1.1 and 1.7 too low (MgO), and seven faces' affinities 0.3 and 0.4 eV off on average, and up to 0.9 and 1.2; the surface energy is untested."}, "notes": ["The cut parts groups that share a corner in the crystal, and leaves the bridging O on only one of them. Such a face may bond again in a way that wasn't found, and lie much lower.", "The band edges are the crystal's own, and leave out the face's states in the gap.", "Layers, chains or molecules can stay where the learned potential left them, with forces under the limit, so the outer atoms' moves are unsure.", "The cut breaks 5.5 As–O (1.81 Å) bonds per nm², for the two new faces together.", "The slab is bare and stoichiometric. A learned potential (PET-OMat) chose its cut and starting positions, from which r²SCAN+rVV10 relaxed it, with its middle held. A reconstruction may have been missed.", "The remaining notes are on the crystal's structure and ground state.", "The gap in r²SCAN+rVV10 is typically 20 to 30% too narrow, by our tests."], "caution": "Some of these results are doubtful; see the notes after them.", "values": {"surface_energy_J_per_m2": 0.67, "ionisation_energy_eV": 8.29, "electron_affinity_eV": 2.86, "ionisation_energy_hse06_eV": 8.94, "electron_affinity_hse06_eV": 2.44, "gap_at_face_eV": 4.94, "filled_surface_states_above_valence_top_eV": 0.49, "tensile_surface_stress_averaged_over_directions_N_per_m": -0.7, "outer_atoms_move_out_from_slab_middle_A": {"As": -0.54}}, "structure": {"cell": {"a": 8.301, "b": 5.04, "c": 7.108}, "sites": [["As", "4c", 0.2494, 0.25, 0.1998], ["P", "4c", 0.0782, 0.25, 0.819], ["O", "4c", 0.2333, 0.25, 0.9457], ["O", "4c", 0.4208, 0.25, 0.5827], ["O", "8d", 0.0971, 0.0043, 0.6863]], "relaxed_in": "r²SCAN+rVV10", "starting_structure": "a measured one from the Crystallography Open Database", "slab": {"atoms": 120, "thickness_A": 20.6, "surface_cell": {"a": 8.3, "b": 8.71, "gamma": 90.0}}}, "ground_state": {"method": "r²SCAN+rVV10", "program": "our DFT code", "energy_above_hull_meV_per_atom": 0, "magnetic_order": "none"}, "notes_on_the_results": {"notes": ["The surface stress isn't converged with thickness: a thinner slab gives -0.4 N/m.", "The remaining notes are on the crystal's structure and ground state.", "An estimate puts this formula's other structure higher. It rests on a stored DFT result in VASP's r²SCAN+D4, shifted by a fit to the scale of our DFT code's r²SCAN+rVV10. Only the shift depends on a structure that a learned potential relaxed."]}, "run_times": {"this_property": ["The learned potential PET-OMat, first guess at the structure, which DFT may not use (24 atoms): 14 s on 4 vCPUs (AMD EPYC).", "The learned potential PET-OMat, screening and relaxations of candidate slabs, 4 runs: from 3.0 min (at most 128 atoms, 1 face) to 15 min (at most 128 atoms, 12 faces) on 16 vCPUs (AMD EPYC), summing to 29 min.", "Our DFT code, r²SCAN+rVV10 relaxation in a fixed cell, 6 runs (cell with vacuum): from 20 s (72 atoms, 12 k-points, 3 steps) to 56 s (120 atoms, 4 k-points, 7 steps) on 16 vCPUs (AMD EPYC), summing to 3.6 min.", "Our DFT code, r²SCAN+rVV10 single point, 8 runs (cell with vacuum): from 9 s (48 atoms, 6 k-points) to 37 s (120 atoms, 9 k-points) on 16 vCPUs (AMD EPYC), summing to 2.7 min.", "Our DFT code, r²SCAN+rVV10 single point, 4 runs: from 9 s (24 atoms, 36 k-points) to 37 s (48 atoms, 6 k-points, cell with vacuum) on 4 vCPUs (AMD EPYC), summing to 73 s.", "Our DFT code, r²SCAN+rVV10 single point with band energies, 3 runs (cell with vacuum): from 37 s (72 atoms, 12 k-points, bands at 22 k-points) to 83 s (120 atoms, 9 k-points, bands at 16 k-points) on 16 vCPUs (AMD EPYC), summing to 3.0 min.", "Our DFT code, r²SCAN+rVV10 single point with band energies, 2 runs (24 atoms, bands at 1 k-point): 9 s (24 k-points) and 10 s (36 k-points) on 4 vCPUs (AMD EPYC).", "Our DFT code, HSE06 single point with band energies (24 atoms, 24 k-points, bands at 5 k-points): 28 s on 16 vCPUs (AMD EPYC).", "Our DFT code, HSE06 single point, 3 runs (cell with vacuum): from 29 s (48 atoms, 6 k-points) to 1.7 min (72 atoms, 4 k-points) on 16 vCPUs (AMD EPYC), summing to 3.4 min.", "Together these used 11 vCPU-hours.", "These runs were for 3 cuts of its faces together."]}}